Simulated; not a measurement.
{"step": "Ir(CH2CHCHCH2)(Cp)* + O* → Ir(Cp)* + CH2CHCH(CH2)O*", "abbreviations": {"Cp": "cyclopentadienyl, C5H5"}, "face": "Ir(100)", "about": "Part of a network of reactions for the thermal atomic layer deposition of Ir on itself. The slab was cut from the crystal at rev-vdW-DF2's lattice (a = 3.859 Å), and is 7.7 Å thick, with its lowest 60% of atoms held. In rev-vdW-DF2 its surface energy is 22% above that of the lowest face that was tried, (111). In rev-vdW-DF2's tests of this slab with Cl, CO and an adatom, a finer k-mesh than the energies' moved an energy of adsorption by up to 0.009 eV (0.5%), a wider cell (where the site was the same) by 0.02 eV (0.9%), and more held layers by 0.06 eV (3.3%), where the percentages are of those energies' mean size. This face is as it was cut. A real clean Ir(100) takes on a denser, nearly hexagonal top layer, which many adsorbates undo, and which wasn't calculated.", "method": "Plane-wave PAW DFT in our DFT code. rev-vdW-DF2 made the structures and vibrations, from starts that learned potentials proposed, and r²SCAN+rVV10, optB88-vdW and RPBE are single points on those structures. optB88-vdW is close kin to rev-vdW-DF2, so their agreement shows little, and RPBE has no dispersion, so it binds large fragments too weakly. A star marks what is adsorbed. Each fragment is alone in its cell on a clean face, where a film that grows is crowded and rough. Energies are electronic, with no zero-point energy unless they say so. The slab is Ir125, with its lowest 75 atoms held, in a cell of 1.86 nm² by 27.5 Å, with a dipole correction. Its k-mesh is 2×2 shifted for structures and 3×3 shifted for energies, which are extrapolated from a Gaussian smearing of 0.2 eV. Each energy had a search for lower electronic states. rev-vdW-DF2's also tested for a magnet, and the other methods have spin only where it found one. Reactants and products are each at their lowest found, and apart, from runs that aren't among those timed here. For a metal complex that any cycle doses, a whole silane, H2, O2, O3 and N2O, that is only among the forms in which it lands from the gas.", "search": "The learned potential PET-MAD began 64 scans, and refined the lowest. Another learned potential climbed from 32 copies of the lowest tops.", "known_errors": ["Against 9 binding energies of H, O and small molecules on Ru, Rh and Ir, derived from measurements, the mean absolute error was 0.33 eV (29% of the mean size) in rev-vdW-DF2, 0.49 (43%) in r²SCAN+rVV10, 0.33 (29%) in optB88-vdW and 0.29 (25%) in RPBE. In rev-vdW-DF2, all of them were too strong. RPBE's error is mostly that of NH₃ and two alkanes, which it binds too weakly or not at all. In rev-vdW-DF2, 7 differences between them of over 0.2 eV (0.61 on average) were 25% off, and 100% had the right sign. So rev-vdW-DF2 missed our pass mark (0.2 eV and 25%, with differences under 50% off and 85% right in sign). Trends between faces are barely tested. No measured case had a halogen, a precursor or a large ligand, or was on Mo or a compound.", "In all 26 whole reactions that were checked against tabulated enthalpies (of metal halides, carbonyls and RuO₄), all four methods put the way from the gaseous precursor to the film too far uphill, by a mean 1.6 to 1.9 eV a molecule (47% to 57% of the mean size). Their spread doesn't show this error, and how it's shared among the steps is unknown.", "A random 162 steps were searched again on PET-MAD alone, about three times as hard and from another seed. In rev-vdW-DF2 its top was over 0.1 eV lower (about 14% of a typical barrier) in 24, and that much higher in 11. Only 10 of the lower ones were converged saddles that lead to the products, and those were at most 0.5 eV lower.", "As a test of the program alone, VASP made r²SCAN+rVV10 single points on the same structures for 1099 steps of smaller fragments without spin. Its barriers differed from our DFT code's by a mean 0.004 eV (0.6% of their mean size), and by at most 0.03."], "outcome": "Its barrier is unknown, which doesn't show that the step is slow. DFT converged no saddle on the lowest proposed path, and gave no sound estimate of its top.", "reaction_energy_eV": {"rev-vdW-DF2": -3.72, "r²SCAN+rVV10": -4.0, "optB88-vdW": -3.73, "RPBE": -3.31, "range": "0.69 eV, 19% of their mean size (0.28 eV without RPBE)", "signs": "agree"}, "notes": ["Ir(CH2CHCHCH2)(Cp)* is taken as it lands from the gas, with no full bond from its Ir to the slab. A form with one may be much lower, and may be the one in which it lands on another face.", "Whatever has over nine atoms other than H is in a wider cell than the rest. Each energy is taken against its own cell's clean slab."], "run_times": ["a search for a fragment's poses with the learned potential PET-MAD (146 atoms): 1,692 s on 16 vCPUs (AMD EPYC).", "a search for a step's saddles with the learned potential PET-MAD (147 atoms): 11,431 s on 16 vCPUs (Intel Xeon).", "rev-vdW-DF2 search for a saddle and its ends in our DFT code, with the learned potential PET-MAD choosing the steps (147 atoms): 18,073 s on 16 vCPUs (AMD EPYC).", "rev-vdW-DF2 relaxation of a slab in our DFT code (125 atoms): 186 s on 16 vCPUs (Intel Xeon).", "a run of our DFT code that needed more memory (125 atoms): 365 s on 16 vCPUs (Intel Xeon).", "rev-vdW-DF2 single point on a slab in our DFT code, with a search for lower electronic states (125 atoms): 1,316 s on 32 vCPUs (Intel Xeon).", "r²SCAN+rVV10 single point on a slab in our DFT code, with a search for lower electronic states (125 atoms): 524 s on 16 vCPUs (AMD EPYC).", "optB88-vdW single point on a slab in our DFT code, with a search for lower electronic states (125 atoms): 178 s on 16 vCPUs (AMD EPYC).", "RPBE single point on a slab in our DFT code, with a search for lower electronic states (125 atoms): 165 s on 16 vCPUs (AMD EPYC).", "rev-vdW-DF2 single point on a slab in our DFT code, with a search for lower electronic states (125 atoms): 92 s on 16 vCPUs (AMD EPYC).", "searches for saddles and their ends with a learned potential, and not DFT (147 atoms): 28 s on one shared H100.", "rev-vdW-DF2 relaxation of a held top in our DFT code, with the learned potential PET-MAD choosing the steps (147 atoms): 341 s on 16 vCPUs (Intel Xeon)."]}